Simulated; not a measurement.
{"series": "The resistivity of foreign atoms between the sites of Al3Y", "what_changes": "the foreign element", "about": "These values are gathered from the members' own records, and the series may have further members that aren't given here. A pair of members is compared in the methods that have both. The methods disagree on it if two put it in opposite orders, each by more than any stated margin, and it's otherwise too close to tell if one is within that margin. Signs are counted likewise. A percentage is null where the mean size is within the margin. Agreement between methods doesn't show that they're right.", "quantities": [{"quantity": "the added resistivity in the dilute limit, in µΩ·cm per at.%, as a mean over directions", "methods_and_checks": ["The cold residual resistivity of a lone relaxed defect, by plane-wave PAW DFT, with no spin–orbit coupling. This method passed its lab check on elemental metals. The main method differed from the measured residual resistivities of 67 solutes and vacancies, in 12 elemental metals, by 30% on average, where our limit for passing is 35%. The 6 vacancies were off by a factor of 1.6 on average (5 too high), and the 12 solutes in cobalt by a factor of 1.6 on average (11 too low). The worst was a magnetic solute, too low by a factor of 4.9 in r²SCAN, but within a quarter in three other functionals. The main method differed from 6 less certain values, among them Ru's only two, by a factor of 2.3 on average. We found no measurement for Rh, Ir or a compound."], "members": [{"member": "C", "r²SCAN": 29.5, "PBEsol": 29.1, "RPBE": 30.2, "LAK": 28.7}, {"member": "N", "r²SCAN": 41.5, "PBEsol": 41.1, "RPBE": 42.5, "LAK": 40.0}, {"member": "O", "r²SCAN": 36.5, "PBEsol": 37.4, "RPBE": 38.0, "LAK": 35.5}, {"member": "Cl", "r²SCAN": 47.3, "PBEsol": 47.7, "RPBE": 48.0, "LAK": 45.4}], "agreement": {"margin": 0.1, "all methods": {"on_each_member's_sign": {"agree": 4, "disagree": 0}, "on_each_pair's_order": {"agree": 6, "disagree": 0}}, "PBEsol against r²SCAN": {"on_each_member's_sign": {"agree": 4, "disagree": 0}, "on_each_pair's_order": {"agree": 6, "disagree": 0}, "mean_difference": 0.125, "mean_absolute_difference_as_percent_of_the_mean_size": 1.4, "mean_absolute_difference_in_changes_between_members_as_percent_of_their_mean_size": 8.0}, "RPBE against r²SCAN": {"on_each_member's_sign": {"agree": 4, "disagree": 0}, "on_each_pair's_order": {"agree": 6, "disagree": 0}, "mean_difference": 0.975, "mean_absolute_difference_as_percent_of_the_mean_size": 2.5, "mean_absolute_difference_in_changes_between_members_as_percent_of_their_mean_size": 4.6}, "LAK against r²SCAN": {"on_each_member's_sign": {"agree": 4, "disagree": 0}, "on_each_pair's_order": {"agree": 6, "disagree": 0}, "mean_difference": -1.3, "mean_absolute_difference_as_percent_of_the_mean_size": 3.4, "mean_absolute_difference_in_changes_between_members_as_percent_of_their_mean_size": 6.5}}}]}